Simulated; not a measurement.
{"material": "amorphous MgO on Si", "family": "amorphous oxides melted in DFT on cubic channels", "design": {"channel": "Si", "host": "Mg", "guest": null, "share": 0.1, "nitrogen": 0}, "what": "one periodic stack of amorphous MgO and Si(001), with two interfaces", "formula": "Mg73O89Si88", "method": "A stack is periodic, with two abrupt interfaces on Si(001), and has no native oxide, interlayer, hydrogen or fixed charge. The insulator has just enough extra anions to take the electrons of the faces' cut bonds. The insulator was first melted and quenched between the faces by the learned potential PET-MAD. It was melted again by Langevin dynamics in r²SCAN (420 eV, Γ point, steps of 3 fs, every mass set to 25 u), for 3.6 ps at 4500 K, and cooled over 8.1 ps. The channel was held as the potential had left it, and its outer three planes were freed below 1100 K. Then r²SCAN relaxed it for up to about eight steps at one k-point, with the channel's inner planes held, and lined up the two sides by the potentials at their atoms. The insulator's edges are medians over 6 cells of the glass alone, which PET-MAD quenched and r²SCAN relaxed. They are from PBE0 with 1/ε∞ of exact exchange, in one snapshot of PET-MAD's zero-point and 300 K vibrations. The channel's edges are HSE06's at r²SCAN's lattice, with the valence edge raised as spin–orbit coupling raises r²SCAN's. The code is our DFT code, but for the channel's lattice and spin–orbit shift and the glass's ε∞, which are VASP's.", "check_against_measurements": {"summary": "This method failed its check, on eight pairs whose measured values were already known, all by internal photoemission in one group. The insulator's conduction edge over the channel's valence edge was 0.46 eV off about its mean miss (root mean square), where 0.35 was asked. The same stacks gave about 0.6 without the DFT melt, and one value for every pair would give 0.22. The edge lay 0.4 eV too low on silicon, on average, with ZrO₂'s 0.9 eV too low, and 0.4 eV too high on Ge and GaAs. Barriers for holes weren't scored. The channel's gap, which the barrier for electrons subtracts, is unchecked, as are the density, the permittivity and the bonds.", "properties": {}}, "caveats": ["The channel's faces keep much of the shape that the potential gave them. In trials, about three quarters of silicon's bonds to the insulator outlasted the DFT melt, and a third of Ge's and GaAs's. A silica-rich glass may melt only in part, as half or more of a silica layer's bonds outlasted it too.", "A stack has a gap if r²SCAN gives it over 0.3 eV at its one k-point. The others are averaged in, and the mean is unsound if they are the majority.", "By our own rule, a cell is partly crystallised if its cations' strongest Bragg peak is over half a perfect crystal's. Glassy ones have 0.15 to 0.4 of it, and some lie between.", "The hybrid's gaps of these glasses can miss those of real films by about 2 eV either way. Silica's is 9.9 eV against a measured 8.9 (Afanas'ev and Stesmans, 2000)."], "against_photoemission": "In this design's mean, the insulator's conduction edge over the channel's valence edge is 1.45 eV below one group's measured value, and the barrier for holes is 1.01 eV above what follows from that group's gap of the insulator. Without the DFT melt, the insulator's conduction edge over the channel's valence edge is 0.82 eV below one group's measured value, and the barrier for holes is 0.38 eV above what follows from that group's gap of the insulator.", "this_stack": {"electron_barrier_ev": null, "hole_barrier_ev": null, "r2scan_gap_at_one_k_point_ev": 0.015}, "mean_of_all_stacks": {"electron_barrier_ev": null, "hole_barrier_ev": null, "percent_with_a_gap": 25.0}, "partly_crystallised": false, "strongest_bragg_peak_of_the_cations": 0.191, "mean_atom_of_the_channel_faces": {"bonds_to_insulator_anions": 2.062, "bonds_to_insulator_cations": 0.125, "bonds_along_the_face": 0.0, "share_with_under_four_bonds": 0.0}, "largest_force_left_ev_angstrom": 0.092, "without_the_dft_melt": {"electron_barrier_ev": 1.176, "hole_barrier_ev": 3.367}, "share_of_face_bonds_that_outlasted_the_dft_melt": 0.71, "share_of_insulator_bonds_that_outlasted_it": 0.1, "oxygen_oxygen_bonds": 0, "structure_from_learned_potential": {"lattice_angstrom": [[10.88, 0.0, 0.0], [0.0, 10.88, 0.0], [0.0, 0.0, 31.874]], "sites_fractional": [["Si", 0.0284, 0.0373, 0.428], ["Si", 0.2427, 0.2403, 0.4248], ["Si", 0.9849, 0.4725, 0.4214], ["Si", 0.2708, 0.7828, 0.4229], ["Si", 0.4779, 0.9888, 0.4241], ["Si", 0.7749, 0.2686, 0.4303], ["Si", 0.5043, 0.5455, 0.4324], ["Si", 0.7396, 0.7187, 0.4272], ["Si", 0.1307, 0.3727, 0.3812], ["Si", 0.3736, 0.126, 0.3811], ["Si", 0.1204, 0.8843, 0.3843], ["Si", 0.3775, 0.6377, 0.3821], ["Si", 0.6163, 0.3799, 0.3925], ["Si", 0.8782, 0.1321, 0.3846], ["Si", 0.6304, 0.8738, 0.388], ["Si", 0.872, 0.616, 0.3814], ["Si", 0.0014, 0.2504, 0.3399], ["Si", 0.2479, 0.0008, 0.3398], ["Si", 0.9991, 0.7502, 0.342], ["Si", 0.254, 0.5043, 0.3414], ["Si", 0.5039, 0.2549, 0.3432], ["Si", 0.7523, 0.0004, 0.3436], ["Si", 0.507, 0.7569, 0.3408], ["Si", 0.7413, 0.492, 0.3422], ["Si", 0.125, 0.125, 0.2987], ["Si", 0.375, 0.375, 0.2987], ["Si", 0.125, 0.625, 0.2987], ["Si", 0.375, 0.875, 0.2987], ["Si", 0.625, 0.125, 0.2987], ["Si", 0.875, 0.375, 0.2987], ["Si", 0.625, 0.625, 0.2987], ["Si", 0.875, 0.875, 0.2987], ["Si", 0.0, 0.0, 0.256], ["Si", 0.25, 0.25, 0.256], ["Si", 0.0, 0.5, 0.256], ["Si", 0.25, 0.75, 0.256], ["Si", 0.5, 0.0, 0.256], ["Si", 0.75, 0.25, 0.256], ["Si", 0.5, 0.5, 0.256], ["Si", 0.75, 0.75, 0.256], ["Si", 0.125, 0.375, 0.2133], ["Si", 0.375, 0.125, 0.2133], ["Si", 0.125, 0.875, 0.2133], ["Si", 0.375, 0.625, 0.2133], ["Si", 0.625, 0.375, 0.2133], ["Si", 0.875, 0.125, 0.2133], ["Si", 0.625, 0.875, 0.2133], ["Si", 0.875, 0.625, 0.2133], ["Si", 0.0, 0.25, 0.1707], ["Si", 0.25, 0.0, 0.1707], ["Si", 0.0, 0.75, 0.1707], ["Si", 0.25, 0.5, 0.1707], ["Si", 0.5, 0.25, 0.1707], ["Si", 0.75, 0.0, 0.1707], ["Si", 0.5, 0.75, 0.1707], ["Si", 0.75, 0.5, 0.1707], ["Si", 0.125, 0.125, 0.128], ["Si", 0.375, 0.375, 0.128], ["Si", 0.125, 0.625, 0.128], ["Si", 0.375, 0.875, 0.128], ["Si", 0.625, 0.125, 0.128], ["Si", 0.875, 0.375, 0.128], ["Si", 0.625, 0.625, 0.128], ["Si", 0.875, 0.875, 0.128], ["Si", 0.0002, 0.9983, 0.0831], ["Si", 0.2512, 0.2536, 0.0837], ["Si", 0.0034, 0.4982, 0.0832], ["Si", 0.2509, 0.75, 0.0832], ["Si", 0.4997, 0.9969, 0.0858], ["Si", 0.754, 0.2499, 0.0852], ["Si", 0.5004, 0.4949, 0.084], ["Si", 0.7553, 0.748, 0.0849], ["Si", 0.1338, 0.3818, 0.0374], ["Si", 0.3809, 0.1259, 0.043], ["Si", 0.1237, 0.8718, 0.0382], ["Si", 0.3767, 0.6209, 0.0405], ["Si", 0.6293, 0.3682, 0.0412], ["Si", 0.8797, 0.1321, 0.0401], ["Si", 0.6244, 0.8701, 0.0438], ["Si", 0.8818, 0.6262, 0.0402], ["Si", 0.0241, 0.2416, 0.9951], ["Si", 0.2345, 0.0245, 0.0018], ["Si", 0.0238, 0.7251, 0.9919], ["Si", 0.2435, 0.5241, 0.991], ["Si", 0.5283, 0.2199, 0.9983], ["Si", 0.7334, 0.0134, 0.0039], ["Si", 0.5253, 0.7209, 1.0], ["Si", 0.7348, 0.5162, 0.0007], ["O", 0.4956, 0.7709, 0.639], ["O", 0.0983, 0.0686, 0.6708], ["Mg", 0.8249, 0.7291, 0.5273], ["O", 0.2329, 0.5349, 0.6514], ["O", 0.9944, 0.5937, 0.6983], ["O", 0.9401, 0.4799, 0.8842], ["Mg", 0.5688, 0.4777, 0.7236], ["O", 0.138, 0.1381, 0.4378], ["O", 0.4481, 0.665, 0.8593], ["O", 0.425, 0.5527, 0.476], ["O", 0.5431, 0.2944, 0.726], ["Mg", 0.7183, 0.0259, 0.6742], ["Mg", 0.1553, 0.1157, 0.9256], ["O", 0.7712, 0.6029, 0.6356], ["O", 0.975, 0.5209, 0.7911], ["Mg", 0.3008, 0.6037, 0.8925], ["Mg", 0.0929, 0.3675, 0.7798], ["Mg", 0.5906, 0.0134, 0.7606], ["Mg", 0.3375, 0.6076, 0.7654], ["Mg", 0.0603, 0.9636, 0.6159], ["Mg", 0.847, 0.9605, 0.7623], ["O", 0.2117, 0.4882, 0.7455], ["Mg", 0.043, 0.9249, 0.5296], ["Mg", 0.1196, 0.9112, 0.7022], ["O", 0.0499, 0.5267, 0.4646], ["Mg", 0.9625, 0.2167, 0.678], ["Mg", 0.765, 0.0137, 0.5839], ["Mg", 0.5716, 0.74, 0.9002], ["O", 0.7483, 0.8445, 0.6749], ["Mg", 0.8832, 0.3666, 0.8347], ["Mg", 0.9789, 0.1951, 0.5872], ["O", 0.7452, 0.0794, 0.7306], ["Mg", 0.0843, 0.8889, 0.7932], ["O", 0.3814, 0.877, 0.4388], ["O", 0.9673, 0.7557, 0.9456], ["O", 0.4852, 0.2725, 0.9549], ["O", 0.279, 0.2368, 0.7859], ["Mg", 0.1031, 0.8648, 0.8802], ["O", 0.7452, 0.2003, 0.4735], ["O", 0.7945, 0.4749, 0.9563], ["Mg", 0.0912, 0.6591, 0.6495], ["O", 0.924, 0.023, 0.5585], ["O", 0.2122, 0.9936, 0.7488], ["Mg", 0.3637, 0.8717, 0.9256], ["O", 0.384, 0.127, 0.5377], ["O", 0.0584, 0.2865, 0.7256], ["O", 0.5004, 0.5147, 0.6654], ["Mg", 0.6157, 0.7212, 0.6831], ["Mg", 0.0604, 0.1037, 0.8438], ["O", 0.7439, 0.3656, 0.7925], ["O", 0.2615, 0.8078, 0.6831], ["O", 0.6339, 0.6209, 0.4483], ["O", 0.9984, 0.7544, 0.524], ["Mg", 0.6241, 0.2821, 0.8365], ["Mg", 0.1234, 0.6911, 0.5605], ["O", 0.5066, 0.9196, 0.8922], ["O", 0.7317, 0.8262, 0.5727], ["O", 0.336, 0.3461, 0.5919], ["O", 0.9862, 0.8418, 0.7421], ["Mg", 0.8555, 0.5032, 0.5898], ["O", 0.0006, 0.2808, 0.9459], ["O", 0.2676, 0.5858, 0.5413], ["O", 0.9914, 0.8154, 0.6466], ["Mg", 0.4602, 0.2316, 0.4915], ["O", 0.9823, 0.0001, 0.4746], ["Mg", 0.0966, 0.3702, 0.8897], ["Mg", 0.8232, 0.7727, 0.6227], ["O", 0.2756, 0.9964, 0.9536], ["O", 0.7154, 0.6003, 0.7256], ["Mg", 0.6151, 0.5229, 0.6171], ["O", 0.0271, 0.5771, 0.5962], ["Mg", 0.5841, 0.9577, 0.8384], ["Mg", 0.0413, 0.5913, 0.8451], ["O", 0.2988, 0.4894, 0.9445], ["Mg", 0.4022, 0.9154, 0.6602], ["Mg", 0.6366, 0.5242, 0.5156], ["O", 0.8846, 0.3748, 0.4433], ["O", 0.6348, 0.1047, 0.5553], ["O", 0.4717, 0.3706, 0.8589], ["O", 0.75, 0.7297, 0.8977], ["O", 0.5151, 0.0688, 0.4647], ["O", 0.1254, 0.3723, 0.5335], ["Mg", 0.3536, 0.8653, 0.7427], ["Mg", 0.8723, 0.8942, 0.915], ["O", 0.1296, 0.1318, 0.9881], ["O", 0.3099, 0.2621, 0.6873], ["O", 0.4382, 0.9251, 0.7984], ["Mg", 0.3631, 0.4044, 0.6505], ["Mg", 0.4162, 0.4719, 0.5532], ["O", 0.1928, 0.9713, 0.8364], ["O", 0.0649, 0.3136, 0.6329], ["Mg", 0.6984, 0.2784, 0.5441], ["Mg", 0.2963, 0.333, 0.8397], ["O", 0.7104, 0.3808, 0.5973], ["Mg", 0.8965, 0.7607, 0.6994], ["Mg", 0.7999, 0.0982, 0.8405], ["Mg", 0.6394, 0.0038, 0.9228], ["O", 0.631, 0.6192, 0.9876], ["O", 0.2375, 0.2513, 0.8936], ["O", 0.686, 0.6291, 0.816], ["Mg", 0.2389, 0.2362, 0.548], ["O", 0.1626, 0.8662, 0.5727], ["Mg", 0.4896, 0.1497, 0.5945], ["Mg", 0.2154, 0.1725, 0.637], ["Mg", 0.5315, 0.5298, 0.8314], ["O", 0.4643, 0.4891, 0.7748], ["O", 0.94, 0.0336, 0.8064], ["O", 0.8313, 0.7558, 0.4647], ["O", 0.4702, 0.7122, 0.7293], ["Mg", 0.3052, 0.0562, 0.7987], ["O", 0.2108, 0.7322, 0.4665], ["O", 0.7455, 0.9623, 0.8733], ["O", 0.8454, 0.1196, 0.6332], ["Mg", 0.0216, 0.7092, 0.468], ["Mg", 0.8765, 0.1196, 0.5073], ["Mg", 0.4731, 0.1628, 0.6901], ["Mg", 0.1268, 0.4263, 0.6922], ["Mg", 0.1508, 0.4411, 0.5949], ["Mg", 0.3324, 0.8113, 0.8361], ["O", 0.3034, 0.3064, 0.4661], ["Mg", 0.3708, 0.6623, 0.6699], ["O", 0.8141, 0.5426, 0.5295], ["O", 0.4743, 0.7601, 0.9543], ["O", 0.7787, 0.2592, 0.8715], ["O", 0.8071, 0.3336, 0.6908], ["Mg", 0.5175, 0.0043, 0.5215], ["O", 0.4746, 0.9921, 0.7117], ["O", 0.4369, 0.8553, 0.5406], ["O", 0.8828, 0.2724, 0.541], ["Mg", 0.7273, 0.2624, 0.6417], ["Mg", 0.3749, 0.3443, 0.7492], ["O", 0.2269, 0.7408, 0.7825], ["Mg", 0.7917, 0.7778, 0.8396], ["O", 0.6263, 0.1183, 0.812], ["Mg", 0.3828, 0.343, 0.9167], ["Mg", 0.083, 0.6308, 0.7543], ["Mg", 0.5498, 0.7708, 0.5806], ["O", 0.5503, 0.3643, 0.5198], ["Mg", 0.7197, 0.2569, 0.7425], ["Mg", 0.3576, 0.7146, 0.51], ["O", 0.1326, 0.6237, 0.9813], ["Mg", 0.6109, 0.7232, 0.7712], ["O", 0.7754, 0.9529, 0.9605], ["O", 0.3614, 0.0521, 0.6239], ["O", 0.5465, 0.5948, 0.564], ["O", 0.0232, 0.0156, 0.8995], ["Mg", 0.7933, 0.535, 0.78], ["Mg", 0.8478, 0.3439, 0.9201], ["Mg", 0.8339, 0.5096, 0.6866], ["O", 0.0437, 0.2838, 0.8338], ["O", 0.6996, 0.8728, 0.7873], ["O", 0.1996, 0.4932, 0.8562], ["O", 0.9863, 0.7678, 0.8431], ["Mg", 0.2183, 0.475, 0.4926], ["O", 0.1469, 0.1156, 0.5808], ["O", 0.6241, 0.1061, 0.9823], ["Mg", 0.1842, 0.1592, 0.7261], ["Mg", 0.8618, 0.6131, 0.9207], ["Mg", 0.297, 0.9831, 0.5704], ["O", 0.2497, 0.775, 0.8916], ["O", 0.5952, 0.1445, 0.6455], ["Mg", 0.953, 0.4142, 0.5116]]}, "structure_after_r2scan_melt": {"lattice_angstrom": [[10.88, 0.0, 0.0], [0.0, 10.88, 0.0], [0.0, 0.0, 31.874]], "sites_fractional": [["Si", 0.0231, 0.0285, 0.4265], ["Si", 0.2332, 0.2262, 0.4224], ["Si", 0.9784, 0.4874, 0.4274], ["Si", 0.2758, 0.7762, 0.4267], ["Si", 0.484, 0.9866, 0.4229], ["Si", 0.7757, 0.2708, 0.4341], ["Si", 0.5149, 0.5329, 0.4239], ["Si", 0.7284, 0.7311, 0.4203], ["Si", 0.1268, 0.3798, 0.386], ["Si", 0.37, 0.1217, 0.3797], ["Si", 0.1224, 0.8724, 0.3867], ["Si", 0.372, 0.6321, 0.3811], ["Si", 0.6205, 0.3711, 0.3908], ["Si", 0.8739, 0.1294, 0.3873], ["Si", 0.6262, 0.879, 0.3816], ["Si", 0.8751, 0.6212, 0.3822], ["Si", 0.0013, 0.2546, 0.3427], ["Si", 0.246, 0.9926, 0.3406], ["Si", 0.9994, 0.7518, 0.3414], ["Si", 0.248, 0.5021, 0.3415], ["Si", 0.5011, 0.2505, 0.3415], ["Si", 0.7543, 0.0036, 0.3426], ["Si", 0.5026, 0.7538, 0.3388], ["Si", 0.7468, 0.4923, 0.343], ["Si", 0.125, 0.125, 0.2987], ["Si", 0.375, 0.375, 0.2987], ["Si", 0.125, 0.625, 0.2987], ["Si", 0.375, 0.875, 0.2987], ["Si", 0.625, 0.125, 0.2987], ["Si", 0.875, 0.375, 0.2987], ["Si", 0.625, 0.625, 0.2987], ["Si", 0.875, 0.875, 0.2987], ["Si", 0.0, 0.0, 0.256], ["Si", 0.25, 0.25, 0.256], ["Si", 0.0, 0.5, 0.256], ["Si", 0.25, 0.75, 0.256], ["Si", 0.5, 0.0, 0.256], ["Si", 0.75, 0.25, 0.256], ["Si", 0.5, 0.5, 0.256], ["Si", 0.75, 0.75, 0.256], ["Si", 0.125, 0.375, 0.2133], ["Si", 0.375, 0.125, 0.2133], ["Si", 0.125, 0.875, 0.2133], ["Si", 0.375, 0.625, 0.2133], ["Si", 0.625, 0.375, 0.2133], ["Si", 0.875, 0.125, 0.2133], ["Si", 0.625, 0.875, 0.2133], ["Si", 0.875, 0.625, 0.2133], ["Si", 0.0, 0.25, 0.1707], ["Si", 0.25, 0.0, 0.1707], ["Si", 0.0, 0.75, 0.1707], ["Si", 0.25, 0.5, 0.1707], ["Si", 0.5, 0.25, 0.1707], ["Si", 0.75, 0.0, 0.1707], ["Si", 0.5, 0.75, 0.1707], ["Si", 0.75, 0.5, 0.1707], ["Si", 0.125, 0.125, 0.128], ["Si", 0.375, 0.375, 0.128], ["Si", 0.125, 0.625, 0.128], ["Si", 0.375, 0.875, 0.128], ["Si", 0.625, 0.125, 0.128], ["Si", 0.875, 0.375, 0.128], ["Si", 0.625, 0.625, 0.128], ["Si", 0.875, 0.875, 0.128], ["Si", 0.9988, 0.9952, 0.0851], ["Si", 0.2533, 0.2471, 0.0866], ["Si", 0.9966, 0.4978, 0.0829], ["Si", 0.2532, 0.7486, 0.0847], ["Si", 0.494, 0.0104, 0.0882], ["Si", 0.7545, 0.2477, 0.0832], ["Si", 0.5023, 0.4939, 0.0853], ["Si", 0.7511, 0.7508, 0.0843], ["Si", 0.1128, 0.3536, 0.0439], ["Si", 0.375, 0.1271, 0.0405], ["Si", 0.1302, 0.8732, 0.0415], ["Si", 0.3681, 0.6113, 0.0442], ["Si", 0.6235, 0.3736, 0.0406], ["Si", 0.8738, 0.1144, 0.0388], ["Si", 0.6297, 0.8979, 0.0495], ["Si", 0.8757, 0.6277, 0.0373], ["Si", 0.015, 0.2154, 0.9988], ["Si", 0.2432, 0.0089, 0.9981], ["Si", 0.0286, 0.7348, 0.9973], ["Si", 0.2513, 0.5332, 0.9899], ["Si", 0.5186, 0.2336, 0.9984], ["Si", 0.7215, 0.0181, 0.9997], ["Si", 0.4903, 0.7112, 0.997], ["Si", 0.7204, 0.5243, 0.9949], ["O", 0.6378, 0.5776, 0.627], ["O", 0.9585, 0.2329, 0.6377], ["Mg", 0.1492, 0.615, 0.5026], ["O", 0.9351, 0.1718, 0.5504], ["O", 0.1478, 0.5907, 0.7971], ["O", 0.6383, 0.8113, 0.7939], ["Mg", 0.7942, 0.8132, 0.7508], ["O", 0.1288, 0.13, 0.4394], ["O", 0.3736, 0.5185, 0.8625], ["O", 0.4548, 0.5191, 0.4706], ["O", 0.7667, 0.9564, 0.8613], ["Mg", 0.382, 0.648, 0.9068], ["Mg", 0.2388, 0.5413, 0.748], ["O", 0.5436, 0.715, 0.8763], ["O", 0.5606, 0.2864, 0.7749], ["Mg", 0.6445, 0.3205, 0.9238], ["Mg", 0.0562, 0.358, 0.9031], ["Mg", 0.9338, 0.2506, 0.7865], ["Mg", 0.2788, 0.6626, 0.8321], ["Mg", 0.1611, 0.1697, 0.6467], ["Mg", 0.942, 0.1479, 0.6953], ["O", 0.731, 0.9918, 0.7431], ["Mg", 0.5583, 0.937, 0.7496], ["Mg", 0.2028, 0.2068, 0.7421], ["O", 0.0156, 0.5422, 0.4736], ["Mg", 0.3582, 0.9606, 0.6936], ["Mg", 0.2492, 0.6185, 0.5913], ["Mg", 0.0284, 0.471, 0.8238], ["O", 0.043, 0.0144, 0.666], ["Mg", 0.8565, 0.4267, 0.7208], ["Mg", 0.0884, 0.9762, 0.7491], ["O", 0.806, 0.9638, 0.6293], ["Mg", 0.3633, 0.3673, 0.9076], ["O", 0.3828, 0.8777, 0.435], ["O", 0.0126, 0.0147, 0.8943], ["O", 0.6196, 0.1249, 0.9824], ["O", 0.3033, 0.0499, 0.64], ["Mg", 0.8192, 0.5431, 0.8956], ["O", 0.7574, 0.2275, 0.4836], ["O", 0.4856, 0.2982, 0.9539], ["Mg", 0.4928, 0.6934, 0.7625], ["O", 0.5301, 0.0232, 0.4701], ["O", 0.3791, 0.7838, 0.8021], ["Mg", 0.5529, 0.5606, 0.8468], ["O", 0.18, 0.2325, 0.5851], ["O", 0.7936, 0.1776, 0.8104], ["O", 0.7106, 0.5308, 0.7335], ["Mg", 0.1198, 0.7396, 0.694], ["Mg", 0.1181, 0.1292, 0.926], ["O", 0.1312, 0.5606, 0.6991], ["O", 0.7768, 0.7701, 0.6918], ["O", 0.6202, 0.6349, 0.4348], ["O", 0.0531, 0.9497, 0.5762], ["Mg", 0.0327, 0.739, 0.7859], ["Mg", 0.407, 0.6586, 0.5071], ["O", 0.527, 0.8438, 0.0156], ["O", 0.028, 0.7399, 0.528], ["O", 0.1447, 0.4725, 0.6116], ["O", 0.8606, 0.485, 0.6582], ["Mg", 0.63, 0.7072, 0.5825], ["O", 0.9923, 0.2582, 0.9498], ["O", 0.9186, 0.4277, 0.7773], ["O", 0.5069, 0.8165, 0.7085], ["Mg", 0.7869, 0.5112, 0.5983], ["O", 0.9717, 0.9897, 0.4736], ["Mg", 0.1931, 0.2092, 0.8411], ["Mg", 0.6516, 0.1947, 0.7266], ["O", 0.2679, 0.0445, 0.8517], ["O", 0.2513, 0.2816, 0.6885], ["Mg", 0.55, 0.4437, 0.7377], ["O", 0.7052, 0.3299, 0.5904], ["Mg", 0.2939, 0.9406, 0.7981], ["Mg", 0.7145, 0.0233, 0.8045], ["O", 0.7421, 0.4646, 0.9473], ["Mg", 0.4051, 0.6954, 0.6733], ["Mg", 0.5103, 0.8553, 0.8382], ["O", 0.8722, 0.3843, 0.4401], ["O", 0.5756, 0.3383, 0.685], ["O", 0.5045, 0.5317, 0.7908], ["O", 0.1996, 0.4024, 0.0039], ["O", 0.4154, 0.277, 0.5377], ["O", 0.3955, 0.5582, 0.7167], ["Mg", 0.1408, 0.9195, 0.8639], ["Mg", 0.8808, 0.8854, 0.9148], ["O", 0.1276, 0.1105, 0.9873], ["O", 0.4969, 0.0894, 0.713], ["O", 0.4988, 0.025, 0.8052], ["Mg", 0.8459, 0.0845, 0.5056], ["Mg", 0.8187, 0.3055, 0.5405], ["O", 0.1339, 0.6289, 0.9789], ["O", 0.5189, 0.0658, 0.5726], ["Mg", 0.3642, 0.3934, 0.4971], ["Mg", 0.7574, 0.7813, 0.8418], ["O", 0.9143, 0.4439, 0.5586], ["Mg", 0.9453, 0.7948, 0.5846], ["Mg", 0.7786, 0.539, 0.7919], ["Mg", 0.6379, 0.7597, 0.9266], ["O", 0.6234, 0.6418, 0.9836], ["O", 0.2147, 0.2674, 0.8992], ["O", 0.7157, 0.4719, 0.8486], ["Mg", 0.5534, 0.2429, 0.5751], ["O", 0.3718, 0.5559, 0.6299], ["Mg", 0.031, 0.3383, 0.5907], ["Mg", 0.3441, 0.1314, 0.5854], ["Mg", 0.399, 0.1237, 0.5015], ["O", 0.5728, 0.8471, 0.6145], ["O", 0.0208, 0.2776, 0.8438], ["O", 0.7689, 0.7841, 0.466], ["O", 0.5019, 0.9751, 0.8956], ["Mg", 0.4289, 0.2198, 0.6727], ["O", 0.2529, 0.731, 0.4758], ["O", 0.0017, 0.8262, 0.7296], ["O", 0.8057, 0.676, 0.567], ["Mg", 0.9115, 0.59, 0.525], ["Mg", 0.6259, 0.8788, 0.4973], ["Mg", 0.919, 0.8698, 0.6721], ["Mg", 0.731, 0.6043, 0.678], ["Mg", 0.0226, 0.5594, 0.6481], ["Mg", 0.4361, 0.1087, 0.86], ["O", 0.3092, 0.2594, 0.4643], ["Mg", 0.7803, 0.3047, 0.6489], ["O", 0.8081, 0.2569, 0.7084], ["O", 0.4431, 0.7546, 0.9509], ["O", 0.9924, 0.7843, 0.9505], ["O", 0.2709, 0.0353, 0.7455], ["Mg", 0.1784, 0.8985, 0.6264], ["O", 0.2279, 0.7546, 0.8852], ["O", 0.0228, 0.743, 0.6385], ["O", 0.7663, 0.9454, 0.5326], ["Mg", 0.4308, 0.1565, 0.7678], ["Mg", 0.1751, 0.87, 0.5345], ["O", 0.2662, 0.813, 0.6756], ["Mg", 0.0912, 0.6668, 0.9147], ["O", 0.7945, 0.722, 0.8989], ["Mg", 0.3729, 0.9102, 0.932], ["Mg", 0.6676, 0.2889, 0.8341], ["Mg", 0.6503, 0.8758, 0.6686], ["O", 0.524, 0.77, 0.5328], ["Mg", 0.2985, 0.3789, 0.5803], ["Mg", 0.5194, 0.4445, 0.6377], ["O", 0.3137, 0.5181, 0.944], ["Mg", 0.9388, 0.0689, 0.6078], ["O", 0.7389, 0.9391, 0.9549], ["O", 0.4255, 0.2963, 0.6172], ["O", 0.2749, 0.7948, 0.5789], ["O", 0.0033, 0.5251, 0.8867], ["Mg", 0.423, 0.3811, 0.8146], ["Mg", 0.6627, 0.0416, 0.9074], ["Mg", 0.6771, 0.9767, 0.5868], ["O", 0.0352, 0.1509, 0.7484], ["O", 0.491, 0.2833, 0.8649], ["O", 0.2921, 0.2714, 0.7911], ["O", 0.8654, 0.7005, 0.8008], ["Mg", 0.109, 0.1076, 0.5445], ["O", 0.2723, 0.0296, 0.533], ["O", 0.7297, 0.2, 0.8924], ["Mg", 0.2593, 0.4605, 0.6667], ["Mg", 0.88, 0.1335, 0.8652], ["Mg", 0.8973, 0.847, 0.5003], ["O", 0.1194, 0.8859, 0.804], ["O", 0.2831, 0.5284, 0.5351], ["Mg", 0.4356, 0.8861, 0.5753]]}, "structure_after_r2scan": {"lattice_angstrom": [[10.88, 0.0, 0.0], [0.0, 10.88, 0.0], [0.0, 0.0, 31.874]], "sites_fractional": [["Si", 0.0219, 0.0219, 0.428], ["Si", 0.2333, 0.2203, 0.4232], ["Si", 0.9789, 0.4843, 0.4277], ["Si", 0.2797, 0.7703, 0.4264], ["Si", 0.485, 0.9818, 0.4239], ["Si", 0.7755, 0.2721, 0.4331], ["Si", 0.5207, 0.5291, 0.4231], ["Si", 0.7314, 0.7316, 0.4216], ["Si", 0.1262, 0.3762, 0.387], ["Si", 0.3747, 0.1195, 0.3812], ["Si", 0.124, 0.8718, 0.3875], ["Si", 0.3751, 0.6272, 0.3815], ["Si", 0.6251, 0.3692, 0.3887], ["Si", 0.8755, 0.1288, 0.3872], ["Si", 0.6282, 0.8783, 0.3819], ["Si", 0.8773, 0.6227, 0.3832], ["Si", 0.0007, 0.2521, 0.3423], ["Si", 0.2468, 0.9942, 0.3407], ["Si", 0.0012, 0.7504, 0.3419], ["Si", 0.248, 0.4987, 0.3415], ["Si", 0.5015, 0.2506, 0.342], ["Si", 0.7541, 0.0049, 0.3416], ["Si", 0.5011, 0.7528, 0.3396], ["Si", 0.7475, 0.4957, 0.3421], ["Si", 0.125, 0.125, 0.2987], ["Si", 0.375, 0.375, 0.2987], ["Si", 0.125, 0.625, 0.2987], ["Si", 0.375, 0.875, 0.2987], ["Si", 0.625, 0.125, 0.2987], ["Si", 0.875, 0.375, 0.2987], ["Si", 0.625, 0.625, 0.2987], ["Si", 0.875, 0.875, 0.2987], ["Si", 0.0, 0.0, 0.256], ["Si", 0.25, 0.25, 0.256], ["Si", 0.0, 0.5, 0.256], ["Si", 0.25, 0.75, 0.256], ["Si", 0.5, 0.0, 0.256], ["Si", 0.75, 0.25, 0.256], ["Si", 0.5, 0.5, 0.256], ["Si", 0.75, 0.75, 0.256], ["Si", 0.125, 0.375, 0.2133], ["Si", 0.375, 0.125, 0.2133], ["Si", 0.125, 0.875, 0.2133], ["Si", 0.375, 0.625, 0.2133], ["Si", 0.625, 0.375, 0.2133], ["Si", 0.875, 0.125, 0.2133], ["Si", 0.625, 0.875, 0.2133], ["Si", 0.875, 0.625, 0.2133], ["Si", 0.0, 0.25, 0.1707], ["Si", 0.25, 0.0, 0.1707], ["Si", 0.0, 0.75, 0.1707], ["Si", 0.25, 0.5, 0.1707], ["Si", 0.5, 0.25, 0.1707], ["Si", 0.75, 0.0, 0.1707], ["Si", 0.5, 0.75, 0.1707], ["Si", 0.75, 0.5, 0.1707], ["Si", 0.125, 0.125, 0.128], ["Si", 0.375, 0.375, 0.128], ["Si", 0.125, 0.625, 0.128], ["Si", 0.375, 0.875, 0.128], ["Si", 0.625, 0.125, 0.128], ["Si", 0.875, 0.375, 0.128], ["Si", 0.625, 0.625, 0.128], ["Si", 0.875, 0.875, 0.128], ["Si", 0.9996, 0.9966, 0.0841], ["Si", 0.2498, 0.2515, 0.0856], ["Si", 0.996, 0.5013, 0.0827], ["Si", 0.2551, 0.748, 0.0854], ["Si", 0.4936, 0.0087, 0.0868], ["Si", 0.7551, 0.2491, 0.083], ["Si", 0.5001, 0.4941, 0.0843], ["Si", 0.7484, 0.7507, 0.0829], ["Si", 0.1077, 0.3545, 0.043], ["Si", 0.3766, 0.1342, 0.0411], ["Si", 0.1368, 0.8771, 0.0439], ["Si", 0.3686, 0.6137, 0.0416], ["Si", 0.6319, 0.3788, 0.0407], ["Si", 0.8719, 0.1147, 0.0385], ["Si", 0.6209, 0.892, 0.0453], ["Si", 0.8785, 0.6337, 0.0372], ["Si", 0.0168, 0.2119, 0.9979], ["Si", 0.2459, 0.0118, 0.0002], ["Si", 0.0331, 0.7463, 0.9984], ["Si", 0.2404, 0.5383, 0.9879], ["Si", 0.5267, 0.2362, 0.9983], ["Si", 0.7219, 0.0151, 0.999], ["Si", 0.4883, 0.7077, 0.9913], ["Si", 0.7273, 0.5298, 0.9967], ["O", 0.6303, 0.5705, 0.6215], ["O", 0.968, 0.2325, 0.6334], ["Mg", 0.1525, 0.612, 0.5035], ["O", 0.9343, 0.1681, 0.5479], ["O", 0.1285, 0.5984, 0.7972], ["O", 0.6428, 0.8589, 0.7936], ["Mg", 0.791, 0.817, 0.7491], ["O", 0.1263, 0.1249, 0.4409], ["O", 0.3717, 0.5546, 0.8558], ["O", 0.4616, 0.5115, 0.4701], ["O", 0.7737, 0.967, 0.8642], ["Mg", 0.3223, 0.6524, 0.9067], ["Mg", 0.2186, 0.5297, 0.7506], ["O", 0.6004, 0.7462, 0.8757], ["O", 0.5366, 0.3242, 0.7807], ["Mg", 0.6513, 0.3521, 0.9212], ["Mg", 0.0475, 0.3641, 0.9048], ["Mg", 0.9184, 0.2605, 0.7898], ["Mg", 0.2584, 0.6881, 0.8279], ["Mg", 0.1323, 0.1678, 0.6527], ["Mg", 0.8806, 0.1103, 0.7084], ["O", 0.7566, 0.0022, 0.7397], ["Mg", 0.5665, 0.9796, 0.75], ["Mg", 0.1746, 0.2202, 0.7435], ["O", 0.0178, 0.5436, 0.4732], ["Mg", 0.3493, 0.9784, 0.6979], ["Mg", 0.266, 0.6229, 0.5956], ["Mg", 0.0115, 0.4801, 0.824], ["O", 0.0273, 0.015, 0.6735], ["Mg", 0.851, 0.4239, 0.717], ["Mg", 0.0848, 0.9771, 0.7444], ["O", 0.7897, 0.9856, 0.6347], ["Mg", 0.3612, 0.356, 0.915], ["O", 0.3848, 0.8738, 0.4352], ["O", 0.0094, 0.0277, 0.8919], ["O", 0.6196, 0.12, 0.9813], ["O", 0.2888, 0.0615, 0.6439], ["Mg", 0.816, 0.5437, 0.8965], ["O", 0.7538, 0.2249, 0.4821], ["O", 0.4958, 0.3076, 0.9544], ["Mg", 0.4948, 0.7313, 0.7707], ["O", 0.5294, 0.0212, 0.4716], ["O", 0.3827, 0.8074, 0.8116], ["Mg", 0.5536, 0.5884, 0.8532], ["O", 0.1774, 0.2287, 0.5818], ["O", 0.7763, 0.1884, 0.8132], ["O", 0.7062, 0.5241, 0.7253], ["Mg", 0.1025, 0.7335, 0.6966], ["Mg", 0.1213, 0.1325, 0.9234], ["O", 0.1218, 0.5537, 0.6988], ["O", 0.761, 0.7721, 0.6896], ["O", 0.6262, 0.6309, 0.4346], ["O", 0.0504, 0.9497, 0.5808], ["Mg", 0.02, 0.7441, 0.7865], ["Mg", 0.4131, 0.6541, 0.5048], ["O", 0.5227, 0.849, 0.0055], ["O", 0.0332, 0.7356, 0.5299], ["O", 0.1468, 0.476, 0.6101], ["O", 0.8586, 0.4811, 0.6531], ["Mg", 0.6321, 0.7101, 0.5815], ["O", 0.9896, 0.2564, 0.9498], ["O", 0.8994, 0.4356, 0.777], ["O", 0.4951, 0.8503, 0.7122], ["Mg", 0.7774, 0.5016, 0.5943], ["O", 0.97, 0.9819, 0.475], ["Mg", 0.1806, 0.2278, 0.8409], ["Mg", 0.6165, 0.2588, 0.7246], ["O", 0.2502, 0.0621, 0.8506], ["O", 0.2253, 0.2876, 0.6896], ["Mg", 0.5318, 0.4851, 0.7436], ["O", 0.7083, 0.3155, 0.5892], ["Mg", 0.2955, 0.9609, 0.799], ["Mg", 0.7371, 0.0209, 0.8044], ["O", 0.7631, 0.4717, 0.9513], ["Mg", 0.3798, 0.7098, 0.6885], ["Mg", 0.5192, 0.8829, 0.8437], ["O", 0.8736, 0.3844, 0.442], ["O", 0.5074, 0.3733, 0.6946], ["O", 0.5802, 0.5872, 0.7941], ["O", 0.1839, 0.4084, 0.0016], ["O", 0.4114, 0.2754, 0.5386], ["O", 0.3814, 0.6018, 0.7398], ["Mg", 0.1324, 0.9256, 0.8614], ["Mg", 0.8914, 0.9081, 0.9155], ["O", 0.1306, 0.1095, 0.9847], ["O", 0.4905, 0.1208, 0.7156], ["O", 0.4806, 0.0506, 0.8059], ["Mg", 0.8427, 0.0814, 0.5038], ["Mg", 0.8142, 0.3002, 0.5375], ["O", 0.1268, 0.6364, 0.977], ["O", 0.5095, 0.0671, 0.574], ["Mg", 0.3678, 0.3896, 0.4963], ["Mg", 0.7552, 0.7875, 0.8444], ["O", 0.9104, 0.4392, 0.5561], ["Mg", 0.9525, 0.7833, 0.5855], ["Mg", 0.7558, 0.5566, 0.7835], ["Mg", 0.6804, 0.7643, 0.9297], ["O", 0.6259, 0.6454, 0.9793], ["O", 0.2062, 0.2776, 0.9002], ["O", 0.6773, 0.4605, 0.8686], ["Mg", 0.5437, 0.2494, 0.5786], ["O", 0.3605, 0.5777, 0.6453], ["Mg", 0.0309, 0.3342, 0.5869], ["Mg", 0.3329, 0.128, 0.5875], ["Mg", 0.3988, 0.1208, 0.5034], ["O", 0.5734, 0.8493, 0.6137], ["O", 0.0086, 0.2889, 0.8447], ["O", 0.7667, 0.7865, 0.4678], ["O", 0.4955, 0.9903, 0.8977], ["Mg", 0.3987, 0.2344, 0.6745], ["O", 0.2606, 0.7231, 0.4757], ["O", 0.9833, 0.8221, 0.7312], ["O", 0.8093, 0.675, 0.5666], ["Mg", 0.9108, 0.5869, 0.5233], ["Mg", 0.627, 0.8792, 0.4983], ["Mg", 0.9056, 0.8707, 0.6723], ["Mg", 0.7277, 0.6069, 0.6729], ["Mg", 0.0186, 0.5569, 0.6457], ["Mg", 0.419, 0.1154, 0.8625], ["O", 0.3092, 0.2526, 0.4654], ["Mg", 0.8066, 0.2988, 0.6428], ["O", 0.7835, 0.2614, 0.7022], ["O", 0.4264, 0.7432, 0.9463], ["O", 0.995, 0.8138, 0.9552], ["O", 0.26, 0.0574, 0.7474], ["Mg", 0.1733, 0.9054, 0.6328], ["O", 0.1831, 0.7514, 0.8822], ["O", 0.0143, 0.7416, 0.6411], ["O", 0.7631, 0.9467, 0.5339], ["Mg", 0.4137, 0.1846, 0.7703], ["Mg", 0.1755, 0.8658, 0.5409], ["O", 0.2452, 0.8293, 0.6853], ["Mg", 0.0338, 0.6842, 0.9105], ["O", 0.8406, 0.7272, 0.8993], ["Mg", 0.4131, 0.9259, 0.9471], ["Mg", 0.6427, 0.2918, 0.8379], ["Mg", 0.6388, 0.8826, 0.6685], ["O", 0.5216, 0.769, 0.533], ["Mg", 0.2898, 0.3709, 0.577], ["Mg", 0.5, 0.4638, 0.6422], ["O", 0.3057, 0.512, 0.9433], ["Mg", 0.9313, 0.0694, 0.608], ["O", 0.7415, 0.9385, 0.9533], ["O", 0.4143, 0.3131, 0.6186], ["O", 0.2734, 0.7991, 0.5865], ["O", 0.9921, 0.5221, 0.8851], ["Mg", 0.4033, 0.4, 0.8207], ["Mg", 0.6603, 0.052, 0.9093], ["Mg", 0.6705, 0.9839, 0.5873], ["O", 0.0102, 0.153, 0.7516], ["O", 0.4607, 0.29, 0.8656], ["O", 0.2654, 0.308, 0.7899], ["O", 0.8492, 0.707, 0.7991], ["Mg", 0.1056, 0.1057, 0.5435], ["O", 0.2701, 0.023, 0.5352], ["O", 0.7203, 0.211, 0.8952], ["Mg", 0.2389, 0.4526, 0.6649], ["Mg", 0.8715, 0.1479, 0.8678], ["Mg", 0.8958, 0.8418, 0.5032], ["O", 0.1225, 0.8848, 0.8013], ["O", 0.2922, 0.5311, 0.5371], ["Mg", 0.4342, 0.8848, 0.5755]]}, "definitions": "The barrier for holes is the channel's valence edge less the insulator's, and that for electrons is the insulator's conduction edge less the channel's. By our own rule, the glass's valence edge passes over one filled level for every 20 anions, which in oxides usually puts it 0.2 to 0.7 eV under the highest, and with nitrogen can put it further. Its conduction edge passes over up to as many empty levels that are spread over fewer than ten atoms.", "notes_on_the_results": {"why_null": "Most of this design's stacks have no gap, so charge can cross their interfaces and pin the line-up. The mean barriers are left null, as are those of each stack with no gap."}, "run_times": ["r²SCAN and HSE06 on the channel's crystal in our DFT code (8 atoms): 26 s on 16 vCPUs (Intel Xeon).", "melt, quench and vibrations of the glass with PET-MAD, 6 runs (132 atoms): 2,167 to 2,276 s each on 4 vCPUs (AMD EPYC).", "r²SCAN relaxation of the glass in our DFT code, 6 runs (132 atoms): 111 to 925 s each on 16 vCPUs (AMD EPYC, Intel Xeon).", "levels of the glass in our DFT code, once with HSE06 and twice with dielectric-dependent PBE0, 6 runs (132 atoms): 323 to 548 s each on 16 vCPUs (AMD EPYC).", "melt and quench of the insulator on the channel with PET-MAD, 4 runs (250 atoms): 1,084 to 1,535 s each on 16 vCPUs (AMD EPYC).", "r²SCAN dynamics of the stack in our DFT code, 156 runs (250 atoms): 486 to 2,977 s each on 16 vCPUs (AMD EPYC, Intel Xeon).", "r²SCAN relaxation of the stack in our DFT code, 8 runs (250 atoms): 87 to 351 s each on 16 vCPUs (AMD EPYC, Intel Xeon)."]}